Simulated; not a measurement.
{"formula": "Sc2Co3Pd", "space_group": "P6_3/mmc", "property": "electric field gradients and quadrupole couplings", "method": {"name": "r²SCAN", "program": "our DFT code", "known_error": "In our tests on 74 crystals, none a known magnet or with a U, 83 quadrupole couplings lay typically 10% from the measured ones, but small ones can be far off, and in four salts with nearly degenerate d orbitals Fe's Mössbauer splittings were mostly 1.6 to 3 times too large."}, "notes": ["The gradients are for atoms at rest. Vzz is the tensor's principal value of largest size. A coupling is the size of eQVzz/h, for the isotope's tabulated quadrupole moment Q (Stone, IAEA, INDC(NDS)-0833, 2021).", "The gradient at Pd is what is left of large parts that cancel. In our repeats of gradients over 0.3 × 10²¹ V/m² that passed our other checks, our DFT code's and VASP's sizes differed by over a quarter at 3 of 36 sites of Pd and 12 of 55 of Pt.", "The gradients are those of the magnetic state, whose order, uneven filling of the orbitals or slight distortion can give a site a gradient or an asymmetry that the structure's symmetry forbids. Where it makes a site's atoms differ, the largest is given. An NQR line leaves out the hyperfine field of that order, which would split it.", "The remaining notes are on the crystal's structure and ground state.", "r²SCAN puts the magnetic metals Cr, Fe and Co too low in energy beside many of their compounds, so one that has been made can seem unstable, most of all where that element is among its competing phases.", "r²SCAN can give a metal moments that are too large, or that the real one lacks, and can choose the wrong order."], "caution": "Some of these results are doubtful; see the notes after them.", "values": {"sites": {"Sc": {"Vzz_1e21_V_per_m2": -0.16, "asymmetry": 0.0, "Vzz_axis": "along c (towards a neighbouring Sc)", "isotope": "45Sc", "quadrupole_coupling_size_MHz": 0.857, "highest_NQR_line_MHz": 0.184}, "Co": {"Vzz_1e21_V_per_m2": 0.97, "asymmetry": 0.14, "isotope": "59Co", "quadrupole_coupling_size_MHz": 9.88, "highest_NQR_line_MHz": 2.11}, "Pd": {"Vzz_1e21_V_per_m2": -13.3, "asymmetry": 0.0, "isotope": "105Pd", "quadrupole_coupling_size_MHz": 213, "highest_NQR_line_MHz": 63.8}}}, "structure": {"cell": {"a": 4.812, "c": 8.795}, "sites": [["Sc", "4f", "1/3", "2/3", 0.0782], ["Co", "6h", 0.8301, 0.6602, 0.25], ["Pd", "2a", 0, 0, 0]], "relaxed_in": "r²SCAN", "starting_structure": "a calculated one from the Alexandria database"}, "ground_state": {"method": "r²SCAN", "program": "our DFT code", "energy_above_hull_meV_per_atom": 32, "magnetic_order": "ferromagnetic"}, "notes_on_the_results": {"notes": ["At Co and Pd, a coarser mesh of k-points may change the gradient by up to a quarter, or by 0.04 × 10²¹ V/m² where it is small."]}, "run_times": {"this_property": ["Our DFT code, r²SCAN single point with electric field gradients, 2 runs (12 atoms, spin-polarised): 37 s (600 k-points) and 57 s (1,352 k-points) on 16 vCPUs (Intel Xeon)."]}}